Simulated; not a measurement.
{"formula": "V5Sb4", "space_group": "I4/m", "property": "a calculation that gave no result", "of": {"calculation": "a search for hops in a learned potential", "settings": {"ion": "V", "by": "vacancy"}}, "method": {"name": "a search for hops in a learned potential, for the crystal as relaxed in r²SCAN", "program": "UPET 0.3.1, and the DFT code"}, "notes": ["The remaining notes are on the crystal's structure and ground state.", "r²SCAN can give a metal moments that are too large, or that the real one lacks, and can choose the wrong order.", "r²SCAN's large moments on V made several metals' volumes over 5% too large in our tests."], "caution": "The crystal's structure or ground state is in some doubt; see the notes after the results.", "structure": {"cell": {"a": 10.223, "c": 3.531}, "sites": [["V", "2a", 0, 0, 0], ["V", "8h", 0.31, 0.3916, 0], ["Sb", "8h", 0.0695, 0.2779, 0]], "relaxed_in": "r²SCAN", "starting_structure": "a calculated one from the Materials Project"}, "ground_state": {"method": "r²SCAN", "program": "dft", "energy_above_hull_meV_per_atom": 65, "magnetic_order": "ferrimagnetic"}, "notes_on_the_results": {"notes": ["No barrier is given for V by vacancies in all three directions, since the lowest path that was found between V's own sites needs a hop of 3.61 Å, while Sb's lie 2.69 Å from them, so that a cycle of jumps through those, which isn't tried, may be lower. So DFT had no sound path to calculate. The search ran in the learned potential PET-OMat, in a supercell of 45 atoms that repeats every 10.2 Å, with the crystal's lattice held. The vacancy and its saddles were then relaxed again in a cell of 270 atoms (18.4 Å), whose energies are given. The vacancy is lowest at V2. It is 1.62 eV higher at V1. Energies are counted from the vacancy's lowest form. The vacancy's lowest hops are one from V2 to V2, of 3.16 Å in the ab plane, with its saddle at 1.02 eV; one from V2 to V1, of 2.85 Å, at 1.71 eV; one from V2 to V2, of 4.47 Å in the ab plane, at 1.80 eV; one from V2 to V2, of 3.53 Å along c, at 2.14 eV; one from V2 to V2, of 3.61 Å, at 2.29 eV. Of 9 candidate hops, 7 were followed to a saddle, and 1 of those proved to be several hops in a row. As the potential relaxes them, without DFT, the hops that it followed to a saddle cross the crystal in all three directions at 2.29 eV, which fails a check and may be far off. That figure doesn't count as a value. Every barrier, place, length and energy here, but the perfect crystal's, comes from structures that the learned potential relaxed and DFT didn't. For such a defect a potential can be much farther from DFT than for a simple ion in a salt. In the supercell the potential has 1.74 eV for the saddle that limits its own easiest path, and on the same structures, with no atom moved, a second potential, MACE-MPA-0, has 1.37 eV.", "The remaining notes are on the crystal's structure and ground state.", "Against the structure on which the magnetic orders were first compared, the lowest one's relaxation strains the crystal by up to 2.4% and shifts atoms by up to 0.08 Å."]}, "run_times": {"this_calculation": ["The learned potential PET-OMat, relaxations and nudged elastic bands for a vacancy's hops, then single points of the smaller cell in MACE-MPA-0 (44 atoms, at least 7 paths, minima and saddles relaxed again with 269 atoms): 40 min on 16 vCPUs (AMD EPYC)."]}}